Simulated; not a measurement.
{"formula": "CeRuIn", "space_group": "C2/m", "property": "Bader charges", "method": {"name": "r²SCAN, with Bader's analysis of the density", "program": "our DFT code", "known_error": "In our tests on over 100 crystals, our DFT code's and VASP's mean charges of an element differed by 0.01 e in the median, and by about 0.3 e at most, in perchlorates, where our DFT code's match a calculation with all the electrons."}, "notes": ["A Bader charge is not an oxidation state: in a salt it's usually smaller, and in an alloy it also counts how the atoms share the space.", "Our own script averages the atoms' charges, and gives any maximum of the density on a bond between two like atoms of a non-metal or metalloid to those atoms.", "Electrons between the atoms, as in an electride, count as an atom's unless the density has a maximum there.", "The remaining notes are on the crystal's structure and ground state.", "r²SCAN leaves the 4f electron of trivalent Ce at the Fermi level, which can make an insulator a metal. A partly filled 4f shell has several states in r²SCAN, and a calculation can end in one that is up to 0.1 eV per atom above the lowest."], "values": {"mean_charges_e": {"Ce": 1.15, "Ru": -0.93, "In": -0.23}, "mean_basin_volumes_Å3": {"Ce": 21.8, "Ru": 22.1, "In": 24.1}}, "structure": {"cell": {"a": 11.959, "b": 4.867, "c": 4.903, "beta": 107.63}, "sites": [["Ce", "4i", 0.133, 0, 0.3423], ["Ru", "4i", 0.1933, 0, 0.818], ["In", "4i", 0.4212, 0, 0.1892]], "relaxed_in": "r²SCAN", "starting_structure": "a calculated one from the Alexandria database"}, "ground_state": {"method": "r²SCAN", "program": "our DFT code", "energy_above_hull_meV_per_atom": 0, "magnetic_order": "none"}, "run_times": {"this_property": ["Our DFT code, r²SCAN single point with Bader charges (6 atoms, 720 k-points): 2.9 min on 4 vCPUs (Intel Xeon)."]}}